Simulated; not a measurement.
{"formula": "Yb2OsB6", "space_group": "Pbam", "property": "Mössbauer parameters", "of": {"nucleus": "189Os"}, "method": {"name": "r²SCAN", "program": "dft", "known_error": "These runs use the DFT code's usual PAW data, as the ground state did."}, "notes": ["The parameters are for atoms at rest. Velocities are for the γ ray of 36.2 keV. The coupling is eQVzz, for the ground level's tabulated quadrupole moment Q of +860 mb (Stone, IAEA, INDC(NDS)-0833, 2021).", "The hyperfine field rests on the calculated magnetic order, leaves out its orbital and dipolar parts, which can be as large, and isn't given as a value. It has hardly been tested at this nucleus, and may be several times off.", "The isomer shift is against a source of ¹⁸⁹Ir, from the density at the nucleus by a straight line that is fitted to the measured shifts of 5 sites. So few sites, none of them in an alloy, make the known error itself unsure, and three of them are complex ions, which we calculated in salts of our own choice. We haven't compared this nucleus's calculated couplings with measured ones.", "Spin–orbit coupling is left out, which can move the gradients at and beside Yb and Os. In our tests it moved some heavy elements' by next to nothing, and Bi's in Bi₂Se₃ by over half.", "The gradients are those of the magnetic state, whose order, uneven filling of the orbitals or slight distortion can give a site a gradient or an asymmetry that the structure's symmetry forbids.", "Where the asymmetry is near 1, the signs and Vzz's axis say little.", "The remaining notes are on the crystal's structure and ground state.", "r²SCAN binds trivalent Yb too weakly, by about 0.6 eV for each Yb atom beyond its usual error, and divalent YbCl₂ by 0.4, in our tests against measurement. It also puts Yb's filled 4f levels too high, which narrows the gap of a compound of divalent Yb or closes it.", "r²SCAN can give a metal moments that are too large, or that the real one lacks, and can choose the wrong order."], "caution": "The crystal's structure or ground state is in some doubt; see the notes after the results.", "structure": {"cell": {"a": 9.072, "b": 11.44, "c": 3.594}, "sites": [["Yb", "4g", 0.0574, 0.1298, 0], ["Yb", "4g", 0.1778, 0.4144, 0], ["Os", "4g", 0.1381, 0.6795, 0], ["B", "4h", 0.0185, 0.288, 0.5], ["B", "4h", 0.0534, 0.5669, 0.5], ["B", "4h", 0.0993, 0.9721, 0.5], ["B", "4h", 0.1302, 0.815, 0.5], ["B", "4h", 0.2085, 0.2348, 0.5], ["B", "4h", 0.2505, 0.0809, 0.5]], "relaxed_in": "r²SCAN", "starting_structure": "a calculated one from the Materials Project"}, "values": {"sites": {"Os": {"isomer_shift_mm_per_s": -0.13, "quadrupole_coupling_mm_per_s": 4.85, "Vzz_1e21_V_per_m2": 6.8, "asymmetry": 0.87, "Vzz_axis": "at 77° to its shortest bond (to B)", "contact_hyperfine_field_T": null}}}, "ground_state": {"method": "r²SCAN", "program": "dft", "energy_above_hull_meV_per_atom": 0, "magnetic_order": "antiferromagnetic", "kind_of_order_is_decided_in_this_method": false}, "notes_on_the_results": {"notes": ["At Os the calculation gives a contact hyperfine field of size 1.2 T.", "By Löwdin's projections in the DFT code, Os's d orbitals hold 6.70 electrons, and dxy + dx²−y² − (dxz + dyz)/2 − dz² is −0.09, with z along the axis of Vzz. These counts move charge from anions to cations, so they compare only between sites with like neighbours, and to about 0.03 electron. A positive imbalance makes Vzz more positive, but uneven p orbitals, which aren't counted, often outweigh it.", "The remaining notes are on the crystal's structure and ground state.", "The magnetic order is undecided, since the lowest states are too close to rank with confidence.", "Spin–orbit coupling takes the ground state's density of states at the Fermi level from 0.78 to 0.95 per eV per atom. So large a change may come from a sharp peak, and is then unreliable."]}, "run_times": {"this_property": ["r²SCAN single point with electric field gradients (36 atoms, 280 k-points, spin-polarised): 7.0 min on 16 vCPUs (Intel Xeon).", "r²SCAN single point with electric field gradients on a coarser k-mesh as a check (36 atoms, 144 k-points, spin-polarised): 4.4 min on 16 vCPUs (Intel Xeon).", "r²SCAN single point, with its SCF unconverged (36 atoms, 240 k-points, spin-polarised): 12 min on 16 vCPUs (AMD EPYC).", "r²SCAN single point (36 atoms, 240 k-points, spin-polarised): 22 min on 32 vCPUs (AMD EPYC).", "Together these used 18 vCPU-hours."]}}